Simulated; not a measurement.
{"title": "Diffusion of Cu through V₂N, by V vacancies", "series": ["Cu in conducting nitrides, on a metal's site", "Guests in V₂N, on the V site"], "method": "Plane-wave PAW DFT in our DFT code, in a neutral periodic cell of the ideal crystal, of fixed size, at 0 K, with no zero-point energy or spin–orbit coupling. The learned potential PET-MAD-S 1.6 proposed starting structures, and gives none of the values. r²SCAN relaxed them with quicker settings: a 2×2×2 k-mesh, a smearing of 0.2 eV, coarser grids, larger cores for a host's late metals, and plane waves that fade out around 390 eV. r²SCAN's energies are single points at those structures, on a 6×6×6 mesh (interpolated from a coarser one) with that cutoff at 510 eV and a search for lower electronic and magnetic states, and are extrapolated from a smearing of 0.1 eV to none. PBEsol, RPBE and optB86b-vdW gave single points on the coarse mesh, with spin only where r²SCAN has moments and with those structures stretched to each one's own lattice, and take r²SCAN's correction for the mesh. ", "search": "The potential found 23 forms and tried 87 paths between them. r²SCAN then made 18 relaxations, screened the saddles that could matter by single points, and made 18 climbing-image elastic bands, from bent starts. No saddle's vibrations were calculated. The search allows one vacancy, within 5.0 Å of the guest, and at most one host atom on a wrong site, so it leaves out clusters of vacancies. This is diffusion through the perfect lattice, while in a real film grain boundaries are often much faster.", "definitions": "The migration barrier is the highest saddle of the lowest path found on which the guest can travel without end, over the defect's lowest form. The pair has to travel as a whole, so the vacancy must also get round the guest, or leave it and come back. A binding energy is positive where the two attract. The activation energies are the highest saddle over the lone guest on its site, with and without the cost of making the vacancy, and hold at low temperature while few guests are paired. But where a vacancy costs less than the binding energy, most guests on these sites are paired in equilibrium, so the one with equilibrium vacancies counts from the pair, and equals the migration barrier. Clusters aren't allowed for. A guest that prefers another sort of site has to pay that difference too. A removed host atom goes to a reservoir at either of two limits. Each is where the host meets that pure element (body-centred cubic V; N₂ gas) or, if that comes first, where the other element's vacancies cost nothing. Each method has its own limits, which are named as in r²SCAN. These are outer bounds, which ignore antisites, the host's other compounds and any that the guest would form. A relaxation volume is by how much the defect would swell the crystal at a fixed shape (which the bulk modulus also assumes), and directions are on the conventional cell's three axes.", "known_errors": "Against measurements, the main method's activation energies with equilibrium vacancies, taken at a pure element's chemical potential or midway between the two and not at these records' narrower limits, were 51% off on average (2.25 eV, and at worst 101% too high, for Mo in MoSi₂) for 10 cases in TiC, ZrC, NbC, NiAl, MoSi₂, TiSi₂, CoSi₂ and TiN, and 9 were too high. That misses our mark for the values. The other functionals erred alike. The cell's size and the search's limits explain a part. The rest, which wasn't tested, is probably that real samples are off stoichiometry, and diffuse by clusters of defects or along boundaries. So diffusion in a real film may be many decades faster. The barrier wasn't checked apart from the other terms. In tests, a final mesh 1.6 times as dense moved 9 barriers by 0.01 eV on average (0.4% of their size, and 0.03 eV at most), and 21 vacancies' formation energies by 0.03 eV on average (1.4% of their size, and 0.13 eV at most). Cells of twice the size moved 14 barriers by 0.09 eV on average (3.0% of their size, and 0.39 eV at most), and 12 vacancies' formation energies by 0.07 eV on average (2.3% of their size, and 0.29 eV at most). VASP in our DFT code's place moved 7 barriers by 0.01 eV on average (0.3% of their size, and 0.02 eV at most), and 4 vacancies' formation energies by 0.01 eV on average (0.3% of their size, and 0.02 eV at most). The search can miss a lower path or form. Of 53 routes that a test searched again, twice as hard and with other potentials, 4 ended with a saddle or a resting form over 0.1 eV lower, and 2 with one that much higher, by up to 23% of the barrier. Binding energies are less sure in proportion. The denser mesh moved 7 of them by 0.03 eV on average (9% of their size, and 0.06 eV at most), and the larger cells moved 10 by 0.04 eV (10%, and 0.14 eV at most).", "host": {"name": "V₂N", "structure": "ε-Fe₂N type, a hexagonal metal with half its octahedral holes filled", "space_group": "P-31m (162)", "r²SCAN lattice constants, Å": [4.876, 4.876, 4.515], "r²SCAN bulk modulus, GPa": 287, "supercell": "108 sites, at least 10.75 Å from their images", "formation energy, eV per atom": {"r²SCAN": -1.1, "PBEsol": -1.12, "RPBE": -0.85, "optB86b-vdW": -1.1}, "r²SCAN mean Bader charges, e": {"V": 0.89, "N": -1.79}, "r²SCAN chemical potentials, in eV from the pure elements'": {"V-rich": {"V": 0.0, "N": -3.29}, "N-rich": {"V": -1.64, "N": 0.0}}}, "values": {"migration barrier, eV": {"r²SCAN": 2.75, "PBEsol": 2.84, "RPBE": 2.65, "optB86b-vdW": 2.7}, "vacancy's formation energy, eV": {"against pure V": {"r²SCAN": 2.77, "PBEsol": 3.0, "RPBE": 2.48, "optB86b-vdW": 2.88}, "V-rich": {"r²SCAN": 2.77, "PBEsol": 3.0, "RPBE": 2.48, "optB86b-vdW": 2.88}, "N-rich": {"r²SCAN": 1.13, "PBEsol": 1.31, "RPBE": 1.21, "optB86b-vdW": 1.23}}, "activation energy with equilibrium vacancies, eV": {"V-rich": {"r²SCAN": 5.19, "PBEsol": 5.51, "RPBE": 4.85, "optB86b-vdW": 5.27}, "N-rich": {"r²SCAN": 3.55, "PBEsol": 3.83, "RPBE": 3.58, "optB86b-vdW": 3.62}}, "binding energy of the lowest pair, eV": {"r²SCAN": 0.33, "PBEsol": 0.32, "RPBE": 0.29, "optB86b-vdW": 0.31}, "activation energy at a fixed concentration of vacancies, eV": {"r²SCAN": 2.43, "PBEsol": 2.51, "RPBE": 2.36, "optB86b-vdW": 2.39}, "r²SCAN binding energy of a pair 4.88 Å apart, partly with the quicker settings, eV": -0.01, "the path's highest hop that moves the guest": {"in which": "the guest moves 2.57 Å", "its top over the lowest pair, eV": {"r²SCAN": 0.82, "PBEsol": 0.86, "RPBE": 0.71, "optB86b-vdW": 0.78}}, "directions": "That barrier is for travel within the (0 0 1) plane or any equivalent. A vacancy that goes further than 5.0 Å from the guest wasn't tried, and might open more directions at that barrier.", "migration barrier in all three dimensions (an upper bound), eV": {"r²SCAN": 2.79, "PBEsol": 2.91, "RPBE": 2.71, "optB86b-vdW": 2.75}, "agreement": "r²SCAN, PBEsol, RPBE and optB86b-vdW put the migration barrier from 2.65 to 2.84 eV, a spread of 7% of r²SCAN's value."}, "rates": {"about": "Each is log₁₀ of a rate in s⁻¹, as ν exp(−E/kT) with that functional's energy. ν is 5.9 THz, the frequency in a sine-shaped well of the limiting hop's r²SCAN height, length and mass. That leaves out the entropy and the number of equivalent hops, which can add two or more decades, and an error of 0.1 eV is 0.75 decades at 400 °C.", "one pair's passages over the highest saddle": {"100 °C": {"r²SCAN": -24.4, "PBEsol": -25.5, "RPBE": -23.1, "optB86b-vdW": -23.7}, "400 °C": {"r²SCAN": -7.9, "PBEsol": -8.5, "RPBE": -7.1, "optB86b-vdW": -7.4}, "800 °C": {"r²SCAN": -0.2, "PBEsol": -0.5, "RPBE": 0.3, "optB86b-vdW": 0.1}}}, "the lowest form, in r²SCAN": {"form": "The guest is on a site of V, 0.07 Å from its centre. Empty site: V (2.8 Å from the guest).", "guest's nearest atoms' distances, Å": {"N": [1.95, 2.04, 2.05]}, "guest's Bader charge, e": 0.28, "guest's Bader volume, Å³": 12.3, "guest's moment, μB": 0.0, "relaxation volume, Å³": -2.8, "atoms around the guest (x y z from it, Å)": "N -0.78 1.35 1.17; N -0.79 -1.48 -1.17; N 1.68 -0.05 -1.17; V -1.60 -0.08 2.25; V 0.87 1.35 2.25; V -2.41 1.36 0.03; V 0.03 2.77 0.03; V -2.37 -1.44 0.00; V 2.44 1.33 0.00; V -1.60 -0.10 -2.32; V 0.89 1.34 -2.32; V 0.83 -1.44 -2.29; V 0.02 -2.85 0.00; V 2.46 -1.44 0.00; N -3.21 -0.05 -1.14; N 1.65 2.75 -1.14; N 1.64 -2.83 1.10"}, "the highest saddle, in r²SCAN": {"on a hop in which": "an atom of V moves 2.75 Å", "that atom's nearest atoms' distances, Å": {"N": [1.9, 2.04, 2.36], "V": [2.34, 2.36]}, "guest's nearest atoms' distances, Å": {"N": [2.03, 2.12, 2.13]}, "guest's Bader charge, e": 0.09, "guest's Bader volume, Å³": 12.4, "guest's moment, μB": 0.01, "relaxation volume, Å³": 0.2, "atoms around the guest (x y z from it, Å)": "N -0.83 1.58 0.98; N 1.62 0.14 -1.36; N -0.85 -1.32 -1.44; V -1.64 0.14 2.07; V 0.82 1.51 2.06; V -2.36 -1.31 -0.12; V 2.40 -1.24 -0.17; V 0.10 -2.69 -0.43; V -0.20 -2.10 1.82; V 2.40 1.54 -0.20; V -2.45 1.52 -0.16; V 0.81 -1.25 -2.50; V 0.00 2.95 -0.17; V -1.65 0.07 -2.50; V 0.85 1.52 -2.50; N 1.55 -2.67 0.93; N -3.23 0.09 -1.30"}, "path": {"about": "Energies here are r²SCAN's with the quicker settings, over form A, which is the lowest with the final ones. These hops can be repeated without end, and each round advances the guest by 2.44 Å along [1 1 0] on average.", "forms": {"A": {"energy, eV": 0.0, "form": "The guest is on a site of V, 0.07 Å from its centre. Empty site: V (2.8 Å from the guest)."}, "B": {"energy, eV": 0.37, "form": "The guest is on a site of V, 0.15 Å from its centre. Empty site: V (3.8 Å from the guest)."}, "C": {"energy, eV": 0.26, "form": "The guest is on a site of V, 0.19 Å from its centre. Empty site: V (2.7 Å from the guest)."}, "D": {"energy, eV": 0.28, "form": "The guest is on a site of V, 0.14 Å from its centre. Empty site: V (2.7 Å from the guest)."}}, "hops": [{"from": "A", "to": "B", "in which": "an atom of V moves 2.75 Å", "top, eV": 2.78}, {"from": "B", "to": "C", "in which": "an atom of V moves 2.64 Å", "top, eV": 2.7}, {"from": "C", "to": "D", "in which": "the guest moves 2.57 Å", "top, eV": 0.85}, {"from": "D", "to": "A", "in which": "an atom of V moves 2.74 Å", "top, eV": 2.5}]}, "run_times": ["r²SCAN relaxation of the perfect supercell, in our DFT code (108 atoms): 55 s on 16 vCPUs (AMD EPYC).", "r²SCAN single points at the full cutoff, on the fine mesh with a search for lower electronic states, and on the coarse mesh, in our DFT code, 9 runs (107 to 108 atoms): 657 to 4,619 s each on 16 vCPUs (AMD EPYC, Intel Xeon).", "single points in PBEsol, RPBE, optB86b-vdW, in our DFT code, 4 runs (107 to 108 atoms): 103 to 5,710 s each on 8 vCPUs (AMD EPYC).", "relaxations of a reference crystal or molecule in each functional, in our DFT code, 8 runs (1 to 9 atoms): 6 to 49 s each on 8 vCPUs (AMD EPYC).", "a search for forms and paths with the learned potential PET-MAD-S 1.6, which only proposes structures (107 atoms): 810 s on 8 vCPUs (AMD EPYC).", "a stretch of the search for the lowest path, which is many r²SCAN relaxations and elastic bands, in our DFT code, 4 runs (107 atoms): 610 to 3,295 s each on 16 vCPUs (AMD EPYC, Intel Xeon).", "single points in HSE06, in our DFT code (107 atoms): 702 s on one H200.", "a search for single sites' forms with the learned potential PET-MAD-S 1.6, which only proposes structures, 2 runs (107 to 108 atoms): 68 to 533 s each on 4 vCPUs (AMD EPYC, Intel Xeon).", "r²SCAN relaxations of one site, in our DFT code, 2 runs (107 to 108 atoms): 125 to 436 s each on 8 vCPUs (AMD EPYC)."]}